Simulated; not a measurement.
{"formula": "SrCuAlSe3", "space_group": "P2_1/m", "property": "band gap under pressure", "method": {"name": "r²SCAN, from cells of slightly less and more volume with the shape and atoms relaxed, at 0 K", "program": "dft", "known_error": "In our tests of r²SCAN on nine mostly stiff crystals without moments, the gap's dE/d ln V was on average 1.0 eV from the measured one and its dE/dP 7 meV per GPa, though a soft crystal's error per GPa can be many times that."}, "notes": ["The remaining notes are on the crystal's structure and ground state.", "r²SCAN puts Cu's and Ag's filled d levels too high, so such a compound's gap is typically 0.6 to 1.1 eV too narrow, and can close."], "caution": "Some of these results are doubtful; see the notes after them.", "structure": {"cell": {"a": 8.087, "b": 3.926, "c": 8.738, "beta": 105.47}, "sites": [["Sr", "2e", 0.1955, 0.25, 0.2542], ["Cu", "2e", 0.0667, 0.25, 0.5783], ["Al", "2e", 0.6674, 0.25, 0.1502], ["Se", "2e", 0.1213, 0.25, 0.8678], ["Se", "2e", 0.5529, 0.25, 0.8529], ["Se", "2e", 0.7532, 0.25, 0.4527]], "relaxed_in": "r²SCAN", "starting_structure": "a calculated one from the Open Quantum Materials Database"}, "values": {"gap_slope_with_pressure_meV_per_GPa": 11.0, "gap_slope_with_log_volume_eV": -0.59, "least_direct_gap_slope_with_log_volume_eV": null, "hydrostatic_bulk_modulus_GPa": 53.7}, "ground_state": {"method": "r²SCAN", "program": "dft", "energy_above_hull_meV_per_atom": 95, "band_gap_eV": 1.17, "magnetic_order": "none"}, "notes_on_the_results": {"notes": ["With 2% less and more volume (steps of 0.02 in ln V), and the shape and atoms relaxed, the pressure changes by +1.12 and −1.03 GPa, which is a bulk modulus of 53.7 GPa. Each 1% of volume changes a by 0.54%, b by 0.28% and c by 0.20%, and the angles too.", "The r²SCAN gap changes by +11 meV when squeezed and by −12 meV when stretched, so dE/d ln V is −0.59 eV and dE/dP is 11.0 meV per GPa.", "The least direct gap changes by +16 meV when squeezed and by −42 meV when stretched. Those make no single slope. The squeezed side alone gives a dE/d ln V of −0.82 eV and the stretched side −2.09, and neither counts as a result.", "A slope of under 1 eV in the volume is within the method's error, so even its sign is unsure."]}, "run_times": {"this_property": ["r²SCAN relaxation in a fixed cell, 9 runs (12 atoms, 150 k-points): from 11 s (3 steps) to 25 s (4 steps) on 16 vCPUs, summing to 2.6 min.", "r²SCAN single point with band energies (12 atoms, 36 k-points, bands at 62 k-points): 26 s on 4 vCPUs (Intel Xeon).", "r²SCAN single point with band energies, 2 runs (12 atoms, 36 k-points): 10 s (bands at 62 k-points) and 13 s (bands at 61 k-points) on 16 vCPUs (AMD EPYC).", "Together these used 49 vCPU-minutes."]}}